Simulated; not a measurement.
{"formula": "OsHCl6", "space_group": "P-1", "property": "effective masses", "method": {"name": "r²SCAN+rVV10 without spin–orbit coupling or phonons, as the bare bands' conductivity masses, averaged over each edge's carriers at 300 K", "program": "Our DFT code and BoltzTraP2 26.3.1"}, "notes": ["A carrier's mass is the harmonic mean over directions.", "The distance to the next band is the least at one k-point, among the states within 0.1 eV of the edge.", "Spin–orbit coupling on its heavy atoms can change the masses markedly.", "The moments are held in their order, which a real crystal may have lost at 300 K. Another order, even of nearly the same energy, can halve or double a heavy mass.", "The remaining notes are on the crystal's structure and ground state.", "Without a U, the gap in r²SCAN+rVV10 of a compound with moments on an open d shell can be several times too narrow.", "The magnetic orders were compared without spin–orbit coupling, which is strong on Os, and can change which is lowest.", "r²SCAN+rVV10 can choose the wrong magnetic order, or give one to a crystal that really has none."], "caution": "Some of these results are doubtful; see the notes after them.", "values": {"electron_mass_mₑ": 5.2, "electron_masses_by_direction_mₑ": {"at 4° from c": 2.6, "at 8° from b": 7.0, "at 6° from the normal to the bc plane": 17}, "electron_density_of_states_mass_mₑ": 4.4, "effective_density_of_conduction_states_at_300_K_per_cm3": 2.3e+20, "distance_to_the_next_conduction_band_of_its_spin_eV": 0.1, "hole_mass_mₑ": 3.1, "hole_masses_by_direction_mₑ": {"at 9° from [10−1]": 1.5, "at 16° from the normal to the ac plane": 4.3, "at 15° from [101]": 20}, "hole_density_of_states_mass_mₑ": 4.8, "effective_density_of_valence_states_at_300_K_per_cm3": 2.7e+20, "distance_to_the_next_valence_band_of_its_spin_eV": 0.19}, "structure": {"cell": {"a": 6.037, "b": 6.112, "c": 6.705, "alpha": 88.5, "beta": 61.13, "gamma": 59.13}, "sites": [["Os", "1a", 0, 0, 0], ["H", "1d", 0.5, 0, 0], ["Cl", "2i", 0.1433, 0.233, 0.7594], ["Cl", "2i", 0.1865, 0.0681, 0.216], ["Cl", "2i", 0.4725, 0.6155, 0.7483]], "relaxed_in": "r²SCAN+rVV10", "starting_structure": "a calculated one from the Open Quantum Materials Database"}, "ground_state": {"method": "r²SCAN+rVV10", "program": "our DFT code", "energy_above_hull_meV_per_atom": 23, "magnetic_order": "antiferromagnetic"}, "repeats": [{"of": "a calculation of effective masses", "report": ["Carrier masses, on the structure that our DFT code relaxed, by BoltzTraP2 on VASP's bands in r²SCAN+rVV10 without spin–orbit coupling, whose gap is 0.86 eV. They are averaged over the carriers in all of a band edge's valleys at 300 K, with one relaxation time.", "Electrons: 2.69 mₑ at 4° from c, 7.17 at 8° from b and 17.5 at 6° from the normal to the bc plane, with a harmonic mean of 5.27. Their density-of-states mass, with all bands and valleys, is 4.39 mₑ. At the edge's own wavevector, the next band of its spin lies 0.37 eV higher. Among the states within 0.1 eV of the edge, that vertical distance falls to about 0.10 eV.", "Holes: 1.48 mₑ at 9° from [10−1], 4.38 at 16° from the normal to the ac plane and 20.3 at 15° from [101], with a harmonic mean of 3.15. Their density-of-states mass, with all bands and valleys, is 4.90 mₑ. At the edge's own wavevector, the next band of its spin lies 0.33 eV lower. Among the states within 0.1 eV of the edge, that vertical distance falls to about 0.19 eV.", "The magnetic cell is twice as large as the crystal's primitive cell. That folds the bands, so the next band can be the same one, brought from another wavevector.", "Each run chooses its own uniform k-mesh, which here has 144 points, so part of any difference from another run may be the mesh's."], "run_times": {"this_calculation": ["BoltzTraP2, band interpolation and Boltzmann transport (16 atoms, 10 bands, 598 irreducible k-points): 9 s on 4 vCPUs (Intel Xeon)."]}}], "notes_on_the_results": {"notes": ["The gap of these bands, 0.81 eV, is well under HSE06's, 1.79, so their edges may be other states than the real ones, or have other shapes.", "The magnetic cell is twice as large as the crystal's primitive cell. That folds the bands, so the next band can be the same one, brought from another wavevector."], "on_the_method": {"known_error": "We have no test on magnets or on bands as narrow as its electrons' and holes', whose masses depend strongly on the functional, and whose real carriers often hop as small polarons."}}, "run_times": {"this_property": ["Our DFT code, r²SCAN+rVV10 single point with band energies, 5 runs (16 atoms, 108 k-points, spin-polarised): from 27 s (bands at 74 k-points) to 58 s (bands at 320 k-points) on 16 vCPUs (Intel Xeon), summing to 3.6 min.", "BoltzTraP2, band interpolation and Boltzmann transport (16 atoms, 10 bands, 599 irreducible k-points): 7 s on 4 vCPUs (AMD EPYC).", "Together these used 58 vCPU-minutes."]}}